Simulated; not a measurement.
{"formula": "Hf4In5Ga2", "space_group": "P2/m", "property": "relaxed structure and formation energy", "method": {"name": "r²SCAN", "program": "dft", "known_error": "On alloys and other crystals with few anions or none in our tests, it missed measured formation enthalpies by 0.05 eV per atom and volumes by 1.5% on average. Its competing phases and elements may have used any of our builds. Put on one zero, their energies agreed within 0.13 meV per atom in nine of ten, but about one magnetic run in fifty ended in another state."}, "notes": ["A learned potential took the relaxation's first steps, and DFT finished it. No distortion of lower symmetry was looked for, except any that an order of spins or orbitals brings, so the crystal may be unstable against one.", "The values with spin–orbit coupling rest on a further run, with no atom moved. All the others leave it out.", "The hull is built from a list of measured and predicted phases of these elements, in the same method. Most of those were relaxed by a learned potential and then loosely by DFT, which in a few left the potential's cell as it was.", "In our tests the cohesive energies of 22 transition metals missed by 0.4 eV per atom on average, and a compound carries its elements' errors in proportion.", "The states at the Fermi level are averaged over about 0.1 eV.", "A label such as Hf1 counts that element's sites, in the structure's order.", "The formation energy is relative to hcp Hf, tetragonal In and α-Ga.", "Our list of phases has no other structure of this formula, so none was compared."], "structure": {"cell": {"a": 7.626, "b": 3.132, "c": 9.536, "beta": 94.46}, "sites": [["Hf", "2m", 0.2475, 0, 0.5585], ["Hf", "2m", 0.3201, 0, 0.1293], ["In", "1b", 0, 0.5, 0], ["In", "2n", 0.0538, 0.5, 0.3144], ["In", "2n", 0.326, 0.5, 0.8474], ["Ga", "2n", 0.4367, 0.5, 0.3679]], "relaxed_in": "r²SCAN", "before_relaxation": {"source": "a calculated one from the Alexandria database", "space_group": "P2/m", "cell": {"a": 7.697, "b": 3.147, "c": 9.605, "beta": 94.42}, "sites": [["Hf", "2m", 0.2489, 0, 0.5597], ["Hf", "2m", 0.319, 0, 0.1294], ["In", "1b", 0, 0.5, 0], ["In", "2n", 0.0532, 0.5, 0.3157], ["In", "2n", 0.327, 0.5, 0.8483], ["Ga", "2n", 0.4356, 0.5, 0.3674]]}}, "values": {"formation_energy_eV_per_atom": -0.29, "energy_above_hull_meV_per_atom": 90, "cohesive_energy_eV_per_atom": 4.21, "band_gap_eV": 0.0, "states_at_fermi_level_per_eV_per_atom": 0.35, "unenhanced_sommerfeld_coefficient_mJ_per_K2_per_mol_of_atoms": 0.83, "density_g_per_cm3": 10.44, "volume_Å3_per_atom": 20.64, "magnetic_order": "none", "formation_energy_with_spin_orbit_eV_per_atom": -0.293, "band_gap_with_spin_orbit_eV": 0.0, "states_at_fermi_level_with_spin_orbit_per_eV_per_atom": 0.35, "dimensions_of_bonding": 3, "is_polar": false, "nearest_neighbours_Å": {"Ga–Ga": 2.63, "In–Ga": 2.84, "Hf–Ga": 2.85, "In–In": 2.98}, "neighbours": {"Hf1": "4 Ga (2 at 2.87 and 2 at 2.91 Å), 6 In (2 at 3.09, 2 at 3.10 and 2 at 3.18 Å) and 2 Hf at 3.13 Å", "Hf2": "2 Ga at 2.85 Å, 8 In (2 at 3.08, 4 at 3.11 and 2 at 3.20 Å) and 2 Hf at 3.13 Å", "In1": "6 In (2 at 2.98, 2 at 2.99 and 2 at 3.13 Å) and 4 Hf at 3.08 Å", "In2": "1 Ga at 2.93 Å, 4 In (1 at 2.99, 2 at 3.13 and 1 at 3.17 Å) and 6 Hf (2 at 3.09, 2 at 3.10 and 2 at 3.20 Å)", "In3": "1 Ga at 2.84 Å, 4 In (1 at 2.98, 2 at 3.13 and 1 at 3.17 Å) and 6 Hf (4 at 3.11 and 2 at 3.18 Å)", "Ga": "3 Ga (1 at 2.63 and 2 at 3.13 Å), 2 In at 2.84 and 2.93 Å and 6 Hf (2 at 2.85, 2 at 2.87 and 2 at 2.91 Å)"}, "lowest_mixture_of_other_formulas": [{"formula": "Hf2In5", "space_group": "P4/mbm", "share_of_atoms": 0.636, "formation_energy_eV_per_atom": -0.251, "structure_is_from": "the Materials Project"}, {"formula": "HfGa", "space_group": "I4_1/amd", "share_of_atoms": 0.364, "formation_energy_eV_per_atom": -0.604, "structure_is_by_analogy": true}], "energy_above_that_mixture_meV_per_atom": 90}, "notes_on_the_results": {"notes": ["The HfGa in the mixture lies 29 meV per atom below a measured form, which is in space group Pbcm (COD 1522450).", "No lower state came from starting with parallel spins."]}, "run_times": {"relaxation_and_ground_state": ["The learned potential PET-MAD, first guess at the structure, which DFT may not use (11 atoms): 12 s on 4 vCPUs (AMD EPYC).", "r²SCAN single point, 2 runs (11 atoms): 19 s (48 k-points, spin-polarised) and 34 s (144 k-points, light settings) on 4 vCPUs.", "r²SCAN single point, 3 runs (11 atoms): from 15 s (144 k-points, spin-polarised, light settings) to 25 s (400 k-points) on 16 vCPUs (Intel Xeon), summing to 58 s.", "r²SCAN relaxation (11 atoms, 168 k-points, 6 steps): 31 s on 16 vCPUs (Intel Xeon).", "r²SCAN single point with band energies (11 atoms, 192 k-points, bands at 294 k-points): 30 s on 16 vCPUs (Intel Xeon).", "r²SCAN single point with density of states (11 atoms, 108 k-points, 864-point k-mesh for the density of states): 20 s on 16 vCPUs (Intel Xeon).", "r²SCAN+SOC single point with density of states (11 atoms, 108 k-points, 864-point k-mesh for the density of states): 1.7 min on 16 vCPUs (Intel Xeon).", "Together these used 69 vCPU-minutes."]}}